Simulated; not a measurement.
{"subject": "Diffusion of the Ti interstitial along the Σ17 (410)[001] symmetric tilt boundary of TiN (rock salt)", "series": ["Interstitials diffusing along the Σ17 (410)[001] symmetric tilt boundary of TiN (rock salt), in which the moving element changes", "Diffusion of the Ti interstitial along grain boundaries of TiN (rock salt), in which the boundary changes"], "method": "Plane-wave PAW r²SCAN, at a cutoff of 510 eV, with no spin–orbit coupling, zero-point energy, tunnelling or entropy. The periodic cell has 184 sites and one defect, 8.5 Å from its images. Its size is fixed, as are the atoms at its second boundary, 13.1 Å away. The perfect crystal's cell has 128 sites, and meshes that are about as dense. The perfect crystal's lowest form was also relaxed in r²SCAN in a cell of 432 sites. That changes its lowest energy by -0.22 eV in r²SCAN, and the segregation energies count from there. PBEsol and RPBE take r²SCAN's change. The perfect crystal's barriers are still the smaller cell's. A learned potential proposed the defect's forms and the hops between them, some of several atoms at once, within about 4.5 Å of the boundary. An optimiser of ours then relaxed on r²SCAN's forces the forms that might be lowest, and the forms and saddles of the lowest routes, aiming at 0.03 eV/Å, on 5 k-points and with a Gaussian smearing of 0.25 eV. Those runs had no spin. Hops in which atoms pass from site to site in a ring round the cell were left out. Each relaxed hop was traced from end to end, in steps that move no atom by more than about 1 Å, so a short one may have no points but its ends and its top. No frequencies were calculated. Each energy is a single point on 29 k-points, with a search for lower electronic states, extrapolated from a smearing of 0.15 eV. There the program solves a few k-points and interpolates to the rest, and the search's trials take a coarser mesh. The other methods are such single points on r²SCAN's deciding structures, on 29 k-points, scaled to their own volume of TiN: PBEsol (480 eV, lengths × 0.9931) and RPBE (480 eV, lengths × 1.01). Lengths, charges and moments are r²SCAN's. A route is a chain of hops that carries the defect on without end, at least partly along the named direction, and its migration barrier is its highest point over that defect's lowest form. Of the host's atoms only Ti was sent from site to site, so forms and routes with antisites weren't sought, though any that turned up count. They could raise or lower the barrier. The clean boundary has the crystal's composition, and a strongly bound defect may mean that a real one doesn't. Each migration barrier counts from the lowest state in its own cell, so where the boundary binds the mover it can have a higher one than the crystal and still carry more.", "known_errors": "In random cases without a gap, a second search, twice as hard and on another potential, changed the easiest direction's value by 0.03 eV on average (2% of the mean value), and by over 0.1 eV in 4 of 32, and the other direction's by 0.02 eV on average (1% of the mean value), and by over 0.1 eV in 3 of 32. In tests, mostly of metals' grain boundaries, a new search in a cell of about twice the area changed the easiest direction's value by 0.15 eV on average (8% of the mean value), and by over 0.1 eV in 7 of 12, and the other direction's by 0.13 eV on average (6% of the mean value), and by over 0.1 eV in 3 of 11. One ordered boundary or interface at 0 K isn't a real one, which is more disordered and has many routes. ", "lab_check": "Too few measurements could be compared to pass or fail our migration barriers in conducting compounds. The mean error of r²SCAN was 1.56 eV for 3 loosely measured activation energies of guests in films of TiN (205% of their size, with all of ours too high). Such measurements disagree widely, and a film may have open gaps between its grains.", "clean_boundary": {"method": "r²SCAN", "crystal": "rock salt", "sigma": 17, "disorientation_deg": 28.07, "energy_J_m2": 2.145, "excess_volume_A": 1.28, "work_of_separation_J_m2": 1.64, "roomiest_hole_radius_A": 2.78, "roomiest_hole_radius_in_the_bulk_A": 1.83, "repeat_in_coincidence_cells": 1, "found_by": "A search of 663 trials on interatomic potentials, ranked by the learned PET-MAD, varied the grains' slide, the boundary's number of atoms and its repeat, at the crystal's composition. r²SCAN relaxed the lowest candidates, and this is the lowest of those that ended soundly, or the simplest that ties with it."}, "doubts": ["Some of these results are doubtful; see the notes after them."], "in_the_perfect_crystal": [{"defect": "the Ti interstitial", "searched": {"PET-MAD": {"starts": 39, "forms": 3, "paths": 180}, "r²SCAN": {"forms": 3, "paths": 6, "further_tops_looked_at": 12}}, "forms": [{"form": "A", "Ti_atom_farthest_off_a_site": {"neighbours_A": {"N": [1.9, 1.9, 1.9, 1.91], "Ti": [2.27, 2.28, 2.28, 2.28]}, "next_atom_beyond_those_A": 3.55, "Voronoi_volume_A3": 7.6, "from_the_nearest_Ti_site_A": 1.82, "Bader_charge_e": 1.38}, "host_atoms_well_off_their_sites": 1, "over_the_lowest_form_eV": {"r²SCAN": 0.0}}, {"form": "B", "Ti_atom_farthest_off_a_site": {"neighbours_A": {"N": [1.92, 1.92, 1.92], "Ti": [1.95]}, "next_atom_beyond_those_A": 2.47, "Voronoi_volume_A3": 9.2, "from_the_nearest_Ti_site_A": 0.98, "Bader_charge_e": 1.12, "moment_muB": 0.16}, "host_atoms_well_off_their_sites": 2, "over_the_lowest_form_eV": {"r²SCAN": 0.07}}], "main_hops": [{"hop": 1, "between_forms": ["A", "B"], "atoms_that_move_A": [["Ti", 0.85]], "Ti_at_the_top": {"neighbours_A": {"N": [1.9, 1.9, 1.91, 2.13], "Ti": [2.09, 2.34, 2.36, 2.36]}, "next_atom_beyond_those_A": 3.25, "Voronoi_volume_A3": 8.2, "Bader_charge_e": 1.27}, "top_over_its_two_ends_eV": {"r²SCAN": [0.16, 0.09]}, "top_over_the_lowest_form_eV": {"r²SCAN": 0.16}}], "lowest_route_in_any_direction": {"hops_in_a_repeat": 4, "repeat_A": 5.98, "highest_hop": 1, "migration_barrier_eV": {"r²SCAN": 0.16, "PBEsol": 0.09, "RPBE": 0.15}}}], "at_the_boundary": [{"defect": "the Ti interstitial", "searched": {"PET-MAD": {"starts": 133, "forms": 24, "paths": 93}, "r²SCAN": {"forms": 7, "paths": 6, "further_tops_looked_at": 4}}, "forms": [{"form": "A", "Ti_atom_farthest_off_a_site": {"height_A": 0.59, "neighbours_A": {"N": [1.93, 1.97]}, "next_atom_beyond_those_A": 2.79, "Voronoi_volume_A3": 19.4, "from_the_nearest_Ti_site_A": 2.72, "Bader_charge_e": 0.86}, "host_atoms_well_off_their_sites": 1, "over_the_lowest_form_eV": {"r²SCAN": 0.0}}, {"form": "B", "Ti_atom_farthest_off_a_site": {"height_A": 0.46, "neighbours_A": {"N": [1.96, 2.05, 2.16]}, "next_atom_beyond_those_A": 2.87, "Voronoi_volume_A3": 16.4, "from_the_nearest_Ti_site_A": 2.82, "Bader_charge_e": 1.11}, "host_atoms_well_off_their_sites": 2, "over_the_lowest_form_eV": {"r²SCAN": 0.35}}, {"form": "C", "Ti_atom_farthest_off_a_site": {"height_A": 0.52, "neighbours_A": {"N": [1.98, 2.05, 2.19]}, "next_atom_beyond_those_A": 2.63, "Voronoi_volume_A3": 16.3, "from_the_nearest_Ti_site_A": 2.63, "Bader_charge_e": 1.04}, "host_atoms_well_off_their_sites": 2, "over_the_lowest_form_eV": {"r²SCAN": 0.75}}, {"form": "D", "Ti_atom_farthest_off_a_site": {"height_A": 0.55, "neighbours_A": {"N": [1.82, 1.99, 2.02]}, "next_atom_beyond_those_A": 2.8, "Voronoi_volume_A3": 15.9, "from_the_nearest_Ti_site_A": 2.77, "Bader_charge_e": 1.35}, "host_atoms_well_off_their_sites": 2, "over_the_lowest_form_eV": {"r²SCAN": 0.99}}, {"form": "E", "Ti_atom_farthest_off_a_site": {"height_A": 0.4, "neighbours_A": {"N": [1.79, 2.02]}, "next_atom_beyond_those_A": 2.82, "Voronoi_volume_A3": 17.3, "from_the_nearest_Ti_site_A": 2.75, "Bader_charge_e": 1.06, "moment_muB": 0.24}, "host_atoms_well_off_their_sites": 2, "over_the_lowest_form_eV": {"r²SCAN": 1.28}}, {"form": "F", "Ti_atom_farthest_off_a_site": {"height_A": 0.0, "neighbours_A": {"N": [2.09, 2.09]}, "next_atom_beyond_those_A": 2.42, "Voronoi_volume_A3": 16.9, "from_the_nearest_Ti_site_A": 2.3, "Bader_charge_e": 1.09}, "host_atoms_well_off_their_sites": 1, "over_the_lowest_form_eV": {"r²SCAN": 1.53}}, {"form": "G", "Ti_atom_farthest_off_a_site": {"height_A": 0.0, "neighbours_A": {"N": [2.09, 2.09]}, "next_atom_beyond_those_A": 2.43, "Voronoi_volume_A3": 17.0, "from_the_nearest_Ti_site_A": 2.3, "Bader_charge_e": 1.08}, "host_atoms_well_off_their_sites": 1, "over_the_lowest_form_eV": {"r²SCAN": 1.53}}], "main_hops": [{"hop": 1, "between_forms": ["A", "A"], "atoms_that_move_A": [["Ti", 2.42]], "Ti_at_the_top": {"height_A": 0.0, "neighbours_A": {"N": [2.22, 2.23, 2.54, 2.54], "Ti": [2.56, 2.56, 2.84, 2.85]}, "next_atom_beyond_those_A": 3.25, "Voronoi_volume_A3": 18.1, "Bader_charge_e": 0.81, "moment_muB": 0.35}, "top_over_its_two_ends_eV": {"r²SCAN": [0.71, 0.71]}, "top_over_the_lowest_form_eV": {"r²SCAN": 0.71}}, {"hop": 2, "between_forms": ["A", "F"], "atoms_that_move_A": [["Ti", 2.85]], "Ti_at_the_top": {"height_A": 0.0, "neighbours_A": {"N": [2.07, 2.07]}, "next_atom_beyond_those_A": 2.49, "Voronoi_volume_A3": 18.8, "Bader_charge_e": 0.97, "moment_muB": 0.59}, "top_over_its_two_ends_eV": {"r²SCAN": [1.52, -0.01]}, "top_over_the_lowest_form_eV": {"r²SCAN": 1.52}}, {"hop": 3, "between_forms": ["F", "A"], "atoms_that_move_A": [["Ti", 2.9], ["Ti", 2.79], ["Ti", 2.61]], "Ti_at_the_top": {"height_A": 1.49, "neighbours_A": {"N": [1.98, 2.02]}, "next_atom_beyond_those_A": 2.23, "Voronoi_volume_A3": 10.8, "Bader_charge_e": 1.27, "moment_muB": 0.04}, "top_over_its_two_ends_eV": {"r²SCAN": [3.23, 4.76]}, "top_over_the_lowest_form_eV": {"r²SCAN": 4.76}}], "lowest_route_along_[001]": {"hops_in_a_repeat": 2, "repeat_A": {"[001]": 4.23, "[1-40]": 0.0}, "highest_hop": 1, "migration_barrier_eV": {"r²SCAN": 0.71, "PBEsol": 0.59, "RPBE": 0.7}}, "lowest_route_along_[1-40]": {"hops_in_a_repeat": 3, "repeat_A": {"[001]": 2.12, "[1-40]": 8.73}, "highest_hop": 3, "migration_barrier_eV": {"r²SCAN": 4.76, "PBEsol": 4.92, "RPBE": 4.47}}}], "result": {"in the perfect crystal": {"migration_barrier_eV": {"r²SCAN": 0.16, "PBEsol": 0.09, "RPBE": 0.15}}, "along [001]": {"migration_barrier_eV": {"r²SCAN": 0.71, "PBEsol": 0.59, "RPBE": 0.7}}, "along [1-40]": {"migration_barrier_eV": {"r²SCAN": 4.76, "PBEsol": 4.92, "RPBE": 4.47}}, "segregation_energy_eV_negative_if_bound": {"r²SCAN": -8.6, "PBEsol": -8.61, "RPBE": -7.68}, "easiest_top_over_the_lowest_state_in_the_perfect_crystal_eV": {"r²SCAN": -7.89, "PBEsol": -8.03, "RPBE": -6.98}, "easiest_direction_less_the_perfect_crystal_eV": {"r²SCAN": 0.55, "PBEsol": 0.5, "RPBE": 0.54}, "agreement": "The methods agree on the sign. In r²SCAN, PBEsol and RPBE the migration barrier is higher along the boundary. They span 0.05 eV, or 9% of the largest.", "with_the_segregation_energy_counted": {"about": "That difference plus the segregation energy is the change in the activation energy of the flux that this defect carries, while it's dilute and in equilibrium with the perfect crystal. A strongly bound one soon fills its sites, and then gains less. Another defect may carry more.", "easiest_direction_less_the_perfect_crystal_eV": {"r²SCAN": -8.05, "PBEsol": -8.12, "RPBE": -7.14}, "agreement": "The methods agree on the sign. In r²SCAN, PBEsol and RPBE that flux has a lower activation energy along the boundary. They span 0.98 eV, or 12% of the largest."}, "log10_rates": {"about": "The common logarithm of (kT/h) exp(−E/kT), per second, with that migration barrier as E. The prefactor is assumed, and entropies and correlation are left out, so it may be off by a few powers of ten. It's for a defect that is already there.", "at_100_C": {"easiest direction": {"r²SCAN": 3.3, "PBEsol": 4.9, "RPBE": 3.4, "spread": 1.6}, "perfect crystal": {"r²SCAN": 10.7, "PBEsol": 11.7, "RPBE": 10.9, "spread": 1.0}}, "at_400_C": {"easiest direction": {"r²SCAN": 7.8, "PBEsol": 8.7, "RPBE": 7.9, "spread": 0.9}, "perfect crystal": {"r²SCAN": 11.9, "PBEsol": 12.5, "RPBE": 12.0, "spread": 0.6}}}}, "structures": {"of": "the Ti interstitial, at the boundary, relaxed in r²SCAN", "cell_A": [[8.4644, 0.0, 0.0], [2.1161, 8.7249, 0.0], [0.0, 0.0, 26.163]], "boundary_at_z_A": 13.08, "symbols": "N N N N N N N N N N N N Ti Ti Ti Ti Ti Ti Ti Ti N N N N N N N N N N N N N N N N N N N N N N N N N N N N N N N N N N N N N N N N N N N N N N N N N N N N N N N N N N N N N N N N N N N N N N N N N N N N N N N N Ti Ti Ti Ti Ti Ti Ti Ti Ti Ti Ti Ti Ti Ti Ti Ti Ti Ti Ti Ti Ti Ti Ti Ti Ti Ti Ti Ti Ti Ti Ti Ti Ti Ti Ti Ti Ti Ti Ti Ti Ti Ti Ti Ti Ti Ti Ti Ti Ti Ti Ti Ti Ti Ti Ti Ti Ti Ti Ti Ti Ti Ti Ti Ti Ti Ti Ti Ti Ti Ti Ti Ti Ti Ti Ti Ti Ti Ti Ti Ti Ti Ti Ti Ti Ti", "lowest_form_A": [[1.06, 5.06, 0.97], [3.17, 2.99, 1.31], [1.06, 0.97, 1.86], [3.17, 0.97, 24.3], [1.06, 2.99, 24.85], [-1.06, 5.06, 25.19], [5.29, 5.06, 0.97], [7.41, 2.99, 1.31], [5.29, 0.97, 1.86], [7.41, 0.97, 24.3], [5.29, 2.99, 24.85], [3.17, 5.06, 25.19], [-1.06, 4.93, 0.98], [1.06, 2.97, 1.51], [3.17, 2.97, 24.66], [1.06, 4.93, 25.18], [3.17, 4.93, 0.98], [5.29, 2.97, 1.51], [7.41, 2.97, 24.66], [5.29, 4.93, 25.18], [1.06, 7.72, 2.43], [-1.06, 5.66, 2.92], [1.06, 3.58, 3.43], [3.17, 1.51, 3.96], [-1.06, 8.19, 4.49], [1.06, 6.14, 5.0], [3.17, 4.08, 5.53], [1.05, 2.03, 6.04], [3.17, -0.03, 6.55], [-1.06, 6.63, 7.04], [1.05, 4.58, 7.54], [3.17, 2.53, 8.05], [1.06, 0.46, 8.59], [1.06, 7.14, 9.12], [-1.06, 5.09, 9.64], [1.04, 3.01, 10.12], [3.17, 0.95, 10.65], [-1.05, 7.68, 11.21], [1.06, 5.64, 11.75], [3.17, 3.47, 12.14], [1.04, 3.73, 14.09], [-1.06, 5.78, 14.38], [1.05, 7.8, 14.94], [1.04, 1.06, 15.54], [3.17, 3.12, 16.05], [1.06, 5.19, 16.52], [-1.06, 7.24, 17.04], [3.17, 0.56, 17.57], [1.06, 2.6, 18.1], [-1.06, 4.66, 18.62], [1.06, 6.7, 19.12], [1.06, 0.03, 19.62], [3.17, 2.09, 20.13], [1.06, 4.14, 20.63], [-1.06, 6.18, 21.16], [1.06, 8.23, 21.67], [1.06, 1.55, 22.2], [3.17, 3.61, 22.73], [1.06, 5.69, 23.24], [-1.06, 7.74, 23.73], [5.29, 7.71, 2.42], [3.17, 5.66, 2.92], [5.29, 3.58, 3.43], [7.4, 1.51, 3.96], [3.17, 8.19, 4.49], [5.29, 6.14, 5.0], [7.4, 4.08, 5.53], [5.29, 2.03, 6.04], [7.4, -0.03, 6.54], [3.17, 6.63, 7.04], [5.29, 4.58, 7.55], [7.4, 2.52, 8.07], [5.29, 0.47, 8.59], [5.29, 7.14, 9.11], [3.17, 5.09, 9.64], [5.3, 3.01, 10.12], [7.41, 0.94, 10.66], [3.16, 7.65, 11.19], [5.28, 5.64, 11.75], [7.4, 3.59, 12.13], [5.3, 3.73, 14.09], [3.17, 5.79, 14.38], [5.29, 7.83, 14.89], [5.3, 1.05, 15.54], [7.4, 3.1, 16.02], [5.29, 5.19, 16.52], [3.17, 7.25, 17.04], [7.4, 0.56, 17.58], [5.29, 2.6, 18.1], [3.17, 4.66, 18.62], [5.29, 6.7, 19.12], [5.29, 0.03, 19.62], [7.4, 2.09, 20.13], [5.29, 4.14, 20.63], [3.17, 6.18, 21.16], [5.29, 8.23, 21.67], [5.29, 1.55, 22.2], [7.41, 3.61, 22.73], [5.29, 5.69, 23.24], [3.17, 7.73, 23.73], [3.17, 1.02, 2.04], [-1.06, 7.78, 2.55], [1.06, 5.71, 2.88], [3.17, 3.59, 3.48], [1.06, 1.53, 4.0], [1.06, 8.17, 4.53], [-1.06, 6.12, 4.98], [1.06, 4.08, 5.47], [3.17, 2.02, 5.99], [1.06, -0.04, 6.52], [1.06, 6.65, 7.08], [-1.06, 4.59, 7.6], [1.05, 2.52, 8.09], [3.17, 0.49, 8.63], [-1.07, 7.14, 9.08], [1.06, 5.06, 9.59], [0.99, 0.91, 10.6], [1.06, 7.62, 11.04], [-1.05, 5.68, 11.58], [1.0, 3.67, 12.12], [3.17, 3.79, 14.14], [1.08, 5.79, 14.57], [-1.06, 7.76, 15.11], [3.17, 1.03, 15.57], [1.04, 3.05, 15.98], [-1.06, 5.18, 16.58], [1.05, 7.23, 17.07], [1.08, 0.57, 17.61], [3.17, 2.62, 18.06], [1.06, 4.66, 18.56], [-1.06, 6.71, 19.07], [3.17, 0.03, 19.64], [1.06, 2.08, 20.17], [3.17, 4.13, 20.7], [1.06, 6.17, 21.19], [-1.06, 8.21, 21.63], [3.18, 1.56, 22.17], [1.06, 3.63, 22.68], [-1.06, 5.73, 23.29], [1.06, 7.8, 23.62], [1.06, 1.03, 24.12], [7.41, 1.02, 2.04], [3.17, 7.78, 2.55], [5.29, 5.71, 2.88], [7.4, 3.59, 3.48], [5.29, 1.53, 4.0], [5.29, 8.17, 4.51], [3.18, 6.12, 4.98], [5.29, 4.08, 5.46], [7.41, 2.02, 5.99], [5.28, -0.04, 6.53], [5.29, 6.64, 7.07], [3.17, 4.58, 7.6], [5.3, 2.53, 8.09], [7.41, 0.48, 8.56], [3.18, 7.14, 9.08], [5.29, 5.06, 9.59], [7.4, 2.97, 10.18], [5.36, 0.9, 10.6], [5.28, 7.57, 11.05], [3.16, 5.61, 11.6], [5.35, 3.67, 12.12], [7.4, 3.84, 14.09], [5.26, 5.8, 14.57], [3.17, 7.76, 15.11], [7.4, 0.98, 15.64], [5.31, 3.05, 15.98], [3.17, 5.18, 16.58], [5.29, 7.24, 17.07], [5.26, 0.57, 17.61], [7.4, 2.62, 18.06], [5.28, 4.67, 18.56], [3.17, 6.71, 19.08], [7.41, 0.03, 19.63], [5.29, 2.08, 20.17], [7.41, 4.13, 20.7], [5.29, 6.16, 21.19], [3.17, 8.21, 21.63], [7.41, 1.56, 22.17], [5.29, 3.62, 22.68], [3.17, 5.73, 23.29], [5.29, 7.8, 23.61], [5.29, 1.03, 24.12], [3.17, 3.01, 10.12], [3.17, 1.53, 12.49]], "top_of_the_easiest_route_A": [[1.06, 5.06, 0.97], [3.17, 2.99, 1.31], [1.06, 0.97, 1.86], [3.17, 0.97, 24.3], [1.06, 2.99, 24.85], [-1.06, 5.06, 25.19], [5.29, 5.06, 0.97], [7.41, 2.99, 1.31], [5.29, 0.97, 1.86], [7.41, 0.97, 24.3], [5.29, 2.99, 24.85], [3.17, 5.06, 25.19], [-1.06, 4.93, 0.98], [1.06, 2.97, 1.51], [3.17, 2.97, 24.66], [1.06, 4.93, 25.18], [3.17, 4.93, 0.98], [5.29, 2.97, 1.51], [7.41, 2.97, 24.66], [5.29, 4.93, 25.18], [1.04, 7.73, 2.45], [-1.08, 5.68, 2.93], [1.04, 3.59, 3.44], [3.15, 1.53, 3.98], [-1.09, 8.21, 4.51], [1.02, 6.16, 5.02], [3.14, 4.11, 5.55], [1.01, 2.06, 6.05], [3.13, 0.0, 6.58], [-1.11, 6.67, 7.06], [1.01, 4.61, 7.56], [3.11, 2.56, 8.1], [1.0, 0.51, 8.61], [1.0, 7.2, 9.14], [-1.12, 5.14, 9.66], [0.97, 3.07, 10.12], [3.06, 1.01, 10.85], [-1.12, 7.74, 11.24], [1.0, 5.76, 11.8], [3.1, 3.54, 12.16], [1.12, 3.54, 14.0], [-1.01, 5.7, 14.37], [1.12, 7.72, 14.92], [1.17, 1.02, 15.31], [3.26, 3.08, 16.05], [1.12, 5.13, 16.49], [-1.0, 7.19, 17.02], [3.24, 0.52, 17.55], [1.12, 2.56, 18.07], [-1.01, 4.61, 18.6], [1.1, 6.66, 19.1], [1.1, 0.01, 19.58], [3.22, 2.06, 20.11], [1.09, 4.11, 20.62], [-1.03, 6.16, 21.14], [1.09, 8.21, 21.65], [1.08, 1.53, 22.18], [3.19, 3.59, 22.72], [1.07, 5.68, 23.23], [-1.04, 7.73, 23.71], [5.28, 7.73, 2.45], [3.16, 5.68, 2.93], [5.27, 3.59, 3.44], [7.38, 1.53, 3.97], [3.14, 8.21, 4.51], [5.26, 6.16, 5.02], [7.37, 4.11, 5.54], [5.25, 2.06, 6.06], [7.36, 0.0, 6.56], [3.13, 6.66, 7.06], [5.24, 4.61, 7.57], [7.34, 2.56, 8.08], [5.22, 0.52, 8.62], [5.23, 7.19, 9.16], [3.11, 5.13, 9.68], [5.21, 3.04, 10.17], [7.32, 1.0, 10.66], [3.09, 7.71, 11.23], [5.24, 5.7, 11.8], [7.34, 3.67, 12.09], [5.35, 3.67, 14.08], [3.22, 5.76, 14.35], [5.37, 7.74, 14.94], [5.38, 0.99, 15.5], [7.49, 3.04, 16.0], [5.35, 5.15, 16.51], [3.23, 7.2, 17.01], [7.47, 0.51, 17.54], [5.35, 2.56, 18.09], [3.22, 4.62, 18.6], [5.34, 6.67, 19.11], [5.33, 0.0, 19.6], [7.45, 2.06, 20.1], [5.33, 4.11, 20.62], [3.2, 6.16, 21.14], [5.32, 8.21, 21.66], [5.31, 1.53, 22.19], [7.42, 3.59, 22.72], [5.31, 5.68, 23.23], [3.19, 7.73, 23.71], [3.16, 1.02, 2.05], [-1.08, 7.8, 2.56], [1.04, 5.72, 2.88], [3.16, 3.61, 3.49], [1.04, 1.55, 4.01], [1.03, 8.19, 4.55], [-1.1, 6.14, 4.99], [1.02, 4.11, 5.48], [3.13, 2.05, 6.02], [1.01, -0.0, 6.54], [1.01, 6.68, 7.1], [-1.11, 4.63, 7.62], [1.0, 2.57, 8.12], [3.09, 0.53, 8.63], [-1.13, 7.18, 9.11], [1.01, 5.14, 9.59], [0.92, 0.96, 10.63], [1.0, 7.69, 11.07], [-1.1, 5.75, 11.61], [0.92, 3.76, 12.02], [3.31, 3.77, 14.14], [1.12, 5.69, 14.52], [-0.99, 7.68, 15.09], [3.31, 0.96, 15.53], [1.12, 3.0, 15.93], [-0.99, 5.11, 16.55], [1.12, 7.18, 17.04], [1.14, 0.53, 17.54], [3.23, 2.57, 18.05], [1.11, 4.62, 18.53], [-1.01, 6.67, 19.06], [3.22, -0.0, 19.62], [1.1, 2.05, 20.15], [3.21, 4.11, 20.68], [1.09, 6.14, 21.17], [-1.03, 8.19, 21.62], [3.2, 1.55, 22.15], [1.08, 3.61, 22.67], [-1.04, 5.72, 23.28], [1.07, 7.8, 23.6], [1.07, 1.02, 24.11], [7.4, 1.02, 2.05], [3.16, 7.79, 2.56], [5.27, 5.72, 2.88], [7.38, 3.61, 3.49], [5.26, 1.55, 4.0], [5.26, 8.19, 4.54], [3.14, 6.14, 4.99], [5.25, 4.1, 5.48], [7.36, 2.06, 6.01], [5.24, 0.0, 6.56], [5.24, 6.68, 7.12], [3.12, 4.62, 7.63], [5.22, 2.58, 8.13], [7.35, 0.52, 8.57], [3.12, 7.18, 9.11], [5.22, 5.12, 9.62], [7.31, 3.02, 10.17], [5.23, 0.93, 10.59], [5.22, 7.68, 11.09], [3.1, 5.69, 11.64], [5.29, 3.76, 12.11], [7.41, 3.76, 14.05], [5.34, 5.75, 14.56], [3.22, 7.69, 15.07], [7.46, 0.93, 15.57], [5.38, 3.01, 15.99], [3.23, 5.14, 16.57], [5.35, 7.19, 17.06], [5.35, 0.52, 17.59], [7.47, 2.57, 18.03], [5.34, 4.63, 18.55], [3.22, 6.68, 19.05], [7.45, 0.0, 19.6], [5.33, 2.05, 20.15], [7.44, 4.1, 20.68], [5.32, 6.14, 21.17], [3.2, 8.19, 21.62], [7.43, 1.55, 22.16], [5.31, 3.61, 22.67], [3.19, 5.72, 23.28], [5.31, 7.8, 23.6], [5.3, 1.02, 24.11], [3.11, 2.99, 10.23], [2.12, 1.77, 13.08]]}, "notes_on_the_results": {"doubts": ["For the Ti interstitial, at the boundary: the final single point at its highest point along [1-40] is magnetic, which lowers it by 0.10 eV in r²SCAN, and it wasn't relaxed in that state.", "For the Ti interstitial, at the boundary: its highest hop along [1-40] moves 3 atoms at once, by 8.3 Å in all, in a cell only 8.5 Å wide, so its barrier may depend on that width."]}, "run_times": ["search for forms and paths on the learned potential PET-MAD (185 atoms): 2,361 s on 16 vCPUs (Intel Xeon).", "r²SCAN relaxations of forms, paths and saddles in the DFT code, 14 runs (185 atoms): 27 to 119 s each on one H100.", "force constants on the learned potential PET-MAD, from which DFT's optimiser starts, 12 runs (185 atoms): 43 to 147 s each on 8 vCPUs (AMD EPYC, Intel Xeon).", "search for forms and paths on the learned potential PET-MAD, 23 runs (129 to 185 atoms): 2 to 2,680 s each on 8 vCPUs (AMD EPYC, Intel Xeon).", "r²SCAN single point, with a search for lower electronic states, in the DFT code, 17 runs (129 to 433 atoms): 37 to 153 s each on one H100.", "PBEsol stresses of the perfect crystal, for its lattice, in the DFT code (2 atoms): 5 s on 16 vCPUs (AMD EPYC).", "PBEsol single point, with a search for lower electronic states, in the DFT code, 6 runs (129 to 185 atoms): 23 to 64 s each on one H100.", "RPBE stresses of the perfect crystal, for its lattice, in the DFT code (2 atoms): 5 s on 16 vCPUs (AMD EPYC).", "RPBE single point, with a search for lower electronic states, in the DFT code, 6 runs (129 to 185 atoms): 22 to 58 s each on one H100.", "r²SCAN relaxations of forms, paths and saddles in the DFT code, 17 runs (129 atoms): 213 to 5,205 s each on 8 vCPUs (AMD EPYC, AMD EPYC 9755).", "r²SCAN single point, with a search for lower electronic states, in the DFT code (128 atoms): 316 s on 16 vCPUs (AMD EPYC).", "PBEsol single point, with a search for lower electronic states, in the DFT code (128 atoms): 151 s on 16 vCPUs (AMD EPYC).", "RPBE single point, with a search for lower electronic states, in the DFT code (128 atoms): 141 s on 16 vCPUs (AMD EPYC).", "r²SCAN relaxation (129 atoms): 220 s on 8 vCPUs (AMD EPYC 9755).", "r²SCAN relaxation (433 atoms): 22 s on one H100."]}